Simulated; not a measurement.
{"formula": "Cu2HgSnTe2Se2", "space_group": "C2", "property": "Seebeck coefficient against doping and temperature", "of": {"carriers": "electrons"}, "method": {"name": "Boltzmann equation at a constant relaxation time, on HSE06's bands with spin–orbit coupling, as our own script fitted them to its levels and r²SCAN's", "program": "The DFT code and BoltzTraP2 26.3.1", "known_error": "In our tests on five undoped semimetals at 300 K, it had the wrong sign in two, and missed the measured coefficients by 8 to 79 μV/K, while it gave another, Fe₂VAl, a false gap of about 1 eV. In later tests with the DFT code on ScAs and WSi₂, whose bands overlap by over 1 eV, it had the right signs, and missed their small coefficients by up to 7 μV/K. In our tests on 16 doped crystals with gaps under 1 eV in r²SCAN, it missed 66 measured coefficients by 20 μV/K in the median, and nine in ten by under 70."}, "notes": ["BoltzTraP2 interpolated the bands from 381 k-points that symmetry leaves distinct, and misses further points near the edges by about 3 meV.", "The undoped values hang on the gap, and the coefficient above all on the assumption that electrons and holes have the same relaxation time. At 300 K they hold only for a perfect crystal, since a real one's defects can outnumber so few carriers.", "Each mass is that of one parabolic band with as many electrons and the same conductivity or Seebeck coefficient. Those are of the electrons alone, and count the undoped crystal's own among them.", "The values without an axis are for grains of all orientations side by side. In so low a symmetry the axes are the conductivity's principal ones, which are found anew at each doping and temperature.", "While one sign of carrier conducts, the coefficient depends on how the relaxation time changes with energy, and not on its length. The second set of values has scattering in proportion to the density of states, which in doped crystals missed measurements by more, nearly always falling short, and sometimes had the wrong sign.", "Doping only moves the Fermi level in the static crystal's bands, which is crude at 10²¹ per cm³. Phonon drag and polarons are left out, and whether the crystal can be so doped or so heated isn't calculated.", "The remaining notes are on the crystal's structure and ground state.", "r²SCAN+rVV10 puts Cu's and Ag's filled d levels too high, so such a compound's gap is typically 0.6 to 1.1 eV too narrow, and can close."], "caution": "Some of these results are doubtful; see the notes after them.", "values": {"net_doping_per_cm3": [1e+18, 1e+19, 1e+20, 1e+21], "seebeck_coefficient_microvolt_per_K": {"300 K": [-143, -77, -47, null], "600 K": [-240, -160, -90, null], "900 K": [-184, -218, -127, null]}, "seebeck_coefficient_with_scattering_by_density_of_states_microvolt_per_K": {"300 K": [-77, 20, -12, null], "600 K": [-149, -20, -9, null], "900 K": [-136, -67, -6, null]}, "seebeck_coefficient_by_axis_microvolt_per_K": {"best conducting": {"300 K": [-140, -78, -47, null], "600 K": [-248, -162, -90, null], "900 K": [-205, -223, -128, null]}, "second": {"300 K": [-146, -77, -47, null], "600 K": [-239, -160, -90, null], "900 K": [-186, -218, -128, null]}, "third": {"300 K": [-142, -76, -47, null], "600 K": [-232, -158, -89, null], "900 K": [-158, -211, -125, null]}}, "conductivity_over_relaxation_time_1e18_per_ohm_m_s": {"300 K": [0.39, 2.5, 14, null], "600 K": [0.35, 2.2, 13, null], "900 K": [0.84, 2.0, 13, null]}, "conductivity_over_relaxation_time_by_axis_1e18_per_ohm_m_s": {"best conducting": {"300 K": [0.4, 2.7, 15, null], "600 K": [0.37, 2.3, 15, null], "900 K": [0.87, 2.1, 14, null]}, "second": {"300 K": [0.4, 2.5, 14, null], "600 K": [0.36, 2.2, 14, null], "900 K": [0.85, 2.0, 13, null]}, "third": {"300 K": [0.36, 2.3, 12, null], "600 K": [0.33, 2.0, 12, null], "900 K": [0.78, 1.8, 11, null]}}, "undoped_seebeck_coefficient_microvolt_per_K": {"300 K": -353, "600 K": -202, "900 K": -161}, "undoped_seebeck_coefficient_with_scattering_by_density_of_states_microvolt_per_K": {"300 K": -447, "600 K": -214, "900 K": -147}, "undoped_seebeck_coefficient_by_axis_microvolt_per_K": {"best conducting": {"300 K": -365, "600 K": -206, "900 K": -186}, "second": {"300 K": -360, "600 K": -227, "900 K": -164}, "third": {"300 K": -332, "600 K": -172, "900 K": -130}}, "undoped_conductivity_over_relaxation_time_1e18_per_ohm_m_s": {"300 K": 0.0048, "600 K": 0.17, "900 K": 0.76}, "undoped_conductivity_over_relaxation_time_by_axis_1e18_per_ohm_m_s": {"best conducting": {"300 K": 0.005, "600 K": 0.18, "900 K": 0.79}, "second": {"300 K": 0.0047, "600 K": 0.18, "900 K": 0.77}, "third": {"300 K": 0.0045, "600 K": 0.17, "900 K": 0.72}}, "undoped_carriers_of_each_sign_per_cm3": {"300 K": 9600000000000000.0, "600 K": 5e+17, "900 K": 3.1e+18}, "fermi_level_above_the_conduction_band_bottom_eV": {"300 K": [0.05, 0.2, 0.39, null], "600 K": [0.0, 0.15, 0.37, null], "900 K": [0.0, 0.1, 0.34, null]}, "conductivity_mass_in_electron_masses": {"300 K": [0.073, 0.11, 0.2, null], "600 K": [0.097, 0.13, 0.21, null], "900 K": [0.14, 0.16, 0.22, null]}, "seebeck_mass_in_electron_masses": {"300 K": [0.057, 0.12, 0.34, null], "600 K": [0.092, 0.16, 0.34, null], "900 K": [0.17, 0.2, 0.35, null]}, "highest_power_factor_over_relaxation_time_1e10_W_per_m_K2_s": {"300 K": 3.1, "600 K": 11, "900 K": 21}, "doping_at_that_power_factor_per_cm3": {"300 K": 6e+19, "600 K": 1e+20, "900 K": 1e+20}, "seebeck_coefficient_at_that_power_factor_microvolt_per_K": {"300 K": -57, "600 K": -89, "900 K": -111}, "with_a_coefficient_of_at_least_100_microvolt_per_K": {"highest_power_factor_over_relaxation_time_1e10_W_per_m_K2_s": {"300 K": 0.87, "600 K": 11}, "doping_at_that_power_factor_per_cm3": {"300 K": 3e+18, "600 K": 7e+19}, "seebeck_coefficient_at_that_power_factor_microvolt_per_K": {"300 K": -100, "600 K": -101}}, "gap_of_these_bands_eV": 0.27}, "structure": {"cell": {"a": 13.254, "b": 6.028, "c": 6.018, "beta": 116.4}, "sites": [["Cu", "4c", 0.2499, 0, 0.2766], ["Hg", "2a", 0, 0.4976, 0], ["Sn", "2b", 0, 0.0284, 0.5], ["Te", "4c", 0.1451, 0.7609, 0.8873], ["Se", "4c", 0.14, 0.2514, 0.3918]], "relaxed_in": "r²SCAN+rVV10", "starting_structure": "a calculated one from the Open Quantum Materials Database"}, "ground_state": {"method": "r²SCAN+rVV10", "program": "dft", "energy_above_hull_meV_per_atom": 23, "magnetic_order": "none"}, "notes_on_the_results": {"notes": ["The bands are r²SCAN's, corrected by a fit to HSE06's own levels at 61 k-points. Near the edges the fit misses a point that is left out of it by about 23 meV, on average.", "The bands have a gap of 0.27 eV, against an overlap of 0.03 eV in r²SCAN with spin–orbit coupling. HSE06 was made self-consistent on a thin k-mesh, which can widen a narrow gap by about 0.05 eV.", "Within 0.3 eV of their bottom, the conduction bands have minima at Γ (one valley) and at the zone-boundary point k = (0.5, 0.5, −0.5) (2 valleys, 0.22 eV higher). Here k is in the reciprocal axes of the conventional cell. Near the valence band's top the fit misses one of HSE06's own levels by 83 meV. Valleys with a barrier of under 15 meV between them count as one.", "If the real crystal has a gap, even HSE06 may leave it too narrow or closed, since the structure was relaxed without one, which can move the bonds that set it.", "The undoped crystal's own electrons and holes change the coefficient by 10 μV/K or more up to 10¹⁸ per cm³ at 600 K and up to 10¹⁹ at 900 K, and the second set's often at heavier doping and lower temperature too. Those values hang on the gap, and on giving electrons and holes the same relaxation time.", "A null Seebeck coefficient at one doping is where the Fermi level would lie over 0.5 eV beyond the gap, which wasn't calculated.", "The highest power factor is sought among the dopings of 10¹⁷ to 10²¹ per cm³ that give the coefficient the carriers' own sign, and leave the Fermi level within 0.5 eV of the gap. At 300 and 600 K its coefficient is under 100 μV/K in size, so the carriers' own conduction of heat would leave a poor thermoelectric."]}, "run_times": {"this_property": ["r²SCAN single point, 2 runs (8 atoms): 18 s (50 k-points) and 82 s (432 k-points) on 4 vCPUs (Intel Xeon Platinum 8488C).", "r²SCAN single point with band energies, 2 runs (8 atoms, 200 k-points): 23 s (bands at 13 k-points) and 2.2 min (bands at 296 k-points) on 4 vCPUs (Intel Xeon).", "r²SCAN single point with band energies (8 atoms, 200 k-points, bands at 10 k-points): 6 s on 16 vCPUs (AMD EPYC).", "r²SCAN+SOC single point with band energies, 9 runs (8 atoms, 240 k-points): from 40 s (bands at 7 k-points) to 78 s (bands at 83 k-points) on 16 vCPUs (AMD EPYC), summing to 9.4 min.", "Gaussian-process model of a hybrid's correction to the bands, 5 runs: 2 to 3 s each on 4 vCPUs, summing to 12 s.", "HSE06+SOC single point with band energies, 2 runs (8 atoms, 16 k-points, light settings): 4.3 min (bands at 12 k-points) and 4.7 min (bands at 18 k-points) on 16 vCPUs (AMD EPYC).", "r²SCAN+SOC single point with band energies, 2 runs (8 atoms, 240 k-points): 37 s (bands at 6 k-points) and 44 s (bands at 20 k-points) on 16 vCPUs (AMD EPYC).", "HSE06+SOC single point with band energies, 2 runs (8 atoms, 16 k-points, bands at 12 k-points, light settings): 2.5 to 2.7 min each on 16 vCPUs (AMD EPYC).", "BoltzTraP2, band interpolation and Boltzmann transport (8 atoms, 8 bands, 381 irreducible k-points): 20 s on 4 vCPUs (Intel Xeon).", "BoltzTraP2, band interpolation and search for valleys (8 atoms, 8 bands, 381 irreducible k-points): 17 s on 4 vCPUs (Intel Xeon).", "Together these used 7.0 vCPU-hours."]}}